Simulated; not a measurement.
{"formula": "Sc8MgNi2", "space_group": "C2/m", "property": "plasma frequency and Fermi velocity", "method": {"name": "r²SCAN", "program": "The DFT code and BoltzTraP2 26.3.1", "known_error": "In our tests on 28 metals, its plasma frequencies missed the measured ones by 13% in the median and were mostly too high, most of all in the magnets Fe and FeSn, at 1.7 and 2.6 times the measured."}, "notes": ["BoltzTraP2 interpolated the bands from 2594 irreducible k-points. The sums over the Fermi surface are at 300 K, without spin–orbit coupling. The plasma frequency is Drude's, unscreened. All electrons are taken to have one mean free path λ, which isn't calculated. Correlations that make electrons heavier are left out.", "These are the figures of the magnetic order that is given, and can change much with that order.", "The remaining notes are on the crystal's structure and ground state.", "r²SCAN can give a metal moments that are too large, or that the real one lacks, and can choose the wrong order."], "structure": {"cell": {"a": 16.446, "b": 3.302, "c": 9.096, "beta": 102.35}, "sites": [["Sc", "4i", 0.1572, 0, 0.5162], ["Sc", "4i", 0.1728, 0, 0.8988], ["Sc", "4i", 0.3473, 0, 0.7946], ["Sc", "4i", 0.4776, 0, 0.3191], ["Mg", "2a", 0, 0, 0], ["Ni", "4i", 0.2736, 0, 0.2752]], "relaxed_in": "r²SCAN", "starting_structure": "a calculated one from the Alexandria database"}, "values": {"plasma_frequency_eV": 1.51, "rms_fermi_velocity_1e5_m_per_s": 1.65, "resistivity_times_mean_free_path_1e-16_ohm_m2": 39.3, "lowest_plasma_frequency_eV": 0.85, "highest_plasma_frequency_eV": 2.23, "resistivity_times_mean_free_path_along_best_axis_1e-16_ohm_m2": 19.8, "resistivity_times_mean_free_path_along_worst_axis_1e-16_ohm_m2": 99.9}, "ground_state": {"method": "r²SCAN", "program": "dft", "energy_above_hull_meV_per_atom": 38, "magnetic_order": "antiferromagnetic"}, "notes_on_the_results": {"notes": ["The plasma frequency is 2.23 eV along b, 1.07 at 6° from the normal to the ab plane and 0.85 at 6° from a, with a root mean square of 1.51. On their own k-mesh, these sums have 0.70 states per eV and atom at the Fermi level.", "The resistivity times λ is 19.8 × 10⁻¹⁶ Ω m² along b, 63.1 along c and 99.9 normal to the bc plane, with a harmonic mean of 39.3."]}, "run_times": {"this_property": ["r²SCAN single point with band energies, 17 runs (22 atoms, 225 k-points, spin-polarised): from 81 s (bands at 56 k-points) to 4.4 min (bands at 320 k-points) on 16 vCPUs (AMD EPYC), summing to 52 min.", "BoltzTraP2, band interpolation and Boltzmann transport, 5 runs (22 atoms, 36 bands): from 4 s (56 irreducible k-points) to 53 s (2,594 irreducible k-points) on 4 vCPUs (AMD EPYC), summing to 79 s.", "Together these used 14 vCPU-hours."]}}